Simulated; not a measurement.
{"step": "WOCl4* → WCl4* + O*", "covered_by": "O*, 15 in the cell, or 12.1 a nm²", "face": "tetragonal WSi₂(112)", "about": "Part of a network of reactions for the thermal atomic layer deposition of WSi2 on itself. The slab was cut from the crystal at rev-vdW-DF2's lattice (a = 3.226, c = 7.858 Å), and is 8.4 Å thick, with its lowest 57% of atoms held and Si outermost. In rev-vdW-DF2 it had the lowest surface energy of 19 endings of 9 low-index faces that aren't polar, each in its smallest cell, at chemical potentials midway between those of the film's equilibria with its two neighbouring solids. In rev-vdW-DF2's tests of this slab with Cl, CO and an adatom, a finer k-mesh than the energies' moved an energy of adsorption by up to 0.005 eV (0.3%), a wider cell (where the site was the same) by 0.04 eV (2.4%), and more held layers by 0.09 eV (5.5%), where the percentages are of those energies' mean size. Its outer atoms shift off their symmetric places, in patterns that lie within 0.02 eV a cell of one another. The film is taken to be this form of the crystal, though it may grow in another, or be amorphous.", "method": "Plane-wave PAW DFT in our DFT code. rev-vdW-DF2 made the structures and vibrations, from starts that learned potentials proposed, and r²SCAN+rVV10, optB88-vdW and RPBE are single points on those structures. optB88-vdW is close kin to rev-vdW-DF2, so their agreement shows little. RPBE has no dispersion, so it binds large fragments too weakly, to the slab and to each other. A star marks what is adsorbed. Energies are electronic, with no zero-point energy unless they say so. PET-MAD ran with D3 dispersion. The slab is W24Si60, with its lowest 48 atoms held, in a cell of 1.24 nm² by 25 Å, with a dipole correction. Its k-mesh is 2×2 shifted for structures and 3×3 for energies, which are extrapolated from a Gaussian smearing of 0.2 eV. Each energy had a search for lower electronic states. rev-vdW-DF2's also tested for a magnet, and the other methods have spin only where it found one. In a bond or a structure the slab's atoms are marked (s) and the layer's (l), and z is from the slab's highest atom under the layer alone. Atoms count as bonded within 1.22 times the sum of their covalent radii plus 0.1 Å, and hollows of different stacking aren't told apart. Wavenumbers are with the slab held still, so by the reduced mass the stretch of a bond to one of its atoms is too low, by up to about half where that atom is much the lighter. The layer is held still too, so the stretch of a heavy atom's bond to one of its light atoms can be several times too low. The layer's copies are spectators, and whatever the equation names is added to them. Every structure has that same count, which stay whole on the slab but are arranged anew, and its energy is taken against the layer alone, as its own search arranged it, which needn't be the lowest way. What is added can squeeze the spectators into the rest of a small cell, which can cost more than on a wide face at this coverage. Only a metal atom that is added, bare or in a complex, may bond to spectators, and not if one of its ligands is their like. Any other bond to one counts as another species, and so as another step. Whether such a layer would form, or last at a process's temperature, isn't tested here. Each reactant and product is at its lowest found, in a cell of its own with the whole layer. But WOCl4* was sought by landing the free molecule, so a lower form may lie behind a barrier. A path may pass through such a form, and the values still count from the given one.", "the_layer_alone_in_rev-vdW-DF2": {"copies_by_their_bonds": {"O to 2 Si": 9, "O to 2 Si and 1 W": 6}, "copies_under_a_slab_atom": 3, "it_rebuilds_the_face": "It moves atoms of the slab by up to about 1.4 Å."}, "search": "The learned potential PET-MAD began 18 scans and 40 guesses with the bonds half made, tried tops in 32 further arrangements of the spectators, and refined the lowest. A further search put DFT's top on the clean face among the spectators. Another search began from a low pose of WOCl4* that DFT had relaxed, and DFT also tried pulling that apart. DFT tried only the lowest few paths, and a lower one may exist. Moves between sites, of the spectators too, are taken to be faster than the step.", "known_errors": ["Against 15 barriers of small molecules on Ru, Rh, Ir and NiAl, derived from measurements (three are those of functionals that match molecular beams, one of them RPBE), the mean absolute error was 0.41 eV (46% of the mean size) in rev-vdW-DF2, 0.50 (55%) in r²SCAN+rVV10, 0.35 (39%) in optB88-vdW and 0.16 (18%) in RPBE. On average rev-vdW-DF2 put the 7 from the gas 0.56 eV (77%) too low, the 5 splittings on the surface 0.29 eV (31%) too low and the 3 recombinations 0.28 eV (22%) too high. In rev-vdW-DF2, 29 differences between them of over 0.2 eV (0.87 on average) were 58% off, and 86% had the right sign. So rev-vdW-DF2 missed our pass mark (0.2 eV and 25%, with differences under 50% off and 85% right in sign). RPBE met it. Trends between faces are barely tested. No measured case had a halogen, a precursor or a large ligand, or was on Mo or a silicide.", "In all 26 whole reactions that were checked against tabulated enthalpies (of metal halides, carbonyls and RuO₄), all four methods put the way from the gaseous precursor to the film too far uphill, by a mean 1.6 to 1.9 eV a molecule (47% to 57% of the mean size). Their spread doesn't show this error, and how it's shared among the steps is unknown.", "That check is of clean faces. Among spectators only two values were checked, water's binding among O on Ru and CO's barrier to burning among O on Rh (with 0.44 of a layer, against the measured 0.5), and the mean absolute error was 0.18 eV (20% of the mean size) in rev-vdW-DF2, 0.33 (37%) in r²SCAN+rVV10, 0.18 (21%) in optB88-vdW and 0.27 (30%) in RPBE. These are too few for a pass.", "A lower arrangement may exist. A fragment that is no step's reactant has seldom had such a start.", "Of 161 random states and tops on covered faces, a search twice as long from another seed found one lower by over 0.1 eV for 29 (18%), by 1.12 eV at most, and only a higher one for 25. It found one for 1 of the 2 that had none.", "In 14 random cases with no spin in the narrower cells, VASP's r²SCAN+rVV10 gave the saddles' heights over their two ends within 0.008 eV of this program's on average (1.0% of their mean size), and 0.04 eV at worst."], "outcome": "The top is a saddle that was converged on DFT's forces, with a negative curvature along its mode. DFT relaxations from its two sides gave the structures before and after it. Those could stop at 0.05 eV/Å, so either may be a shelf and no true minimum.", "top_above_the_reactants_eV": {"covered": {"rev-vdW-DF2": 2.15, "r²SCAN+rVV10": 1.79, "optB88-vdW": 2.28, "RPBE": 3.19, "range": "1.40 eV, 60% of their mean size (0.49 eV without RPBE)"}, "clean": {"r²SCAN+rVV10": 0.97, "optB88-vdW": 1.13, "RPBE": 1.24}}, "top_above_the_free_molecule_eV": {"covered": {"rev-vdW-DF2": 0.84, "r²SCAN+rVV10": 0.08, "optB88-vdW": 0.67, "RPBE": 3.1, "range": "3.02 eV, 258% of their mean size (0.76 eV without RPBE)", "signs": "agree"}, "clean": {"r²SCAN+rVV10": -1.58, "optB88-vdW": -1.28, "RPBE": 0.41}}, "rise_of_the_top_from_the_clean_face_eV": {"r²SCAN+rVV10": 1.67, "optB88-vdW": 1.95, "RPBE": 2.69, "signs": "agree"}, "entrance": {"about": "A rough estimate of what it costs to get through the layer. PET-MAD pressed the molecule through the layer onto the slab and lifted it off in several ways, and DFT relaxed only the highest point of the lowest one or two, with the height of its centre held and springs that keep its bonds from stretching far, which can raise it. A point whose layer then moved by over 0.8 Å is passed over, so the easiest way in may be lower. It lay 2.2 Å from the slab. That is no saddle, it includes any rearranging of the layer, and the factor has no entropy. The layer moved by up to 0.3 Å in that relaxation, so a point further in may lie higher.", "above_the_free_molecule_eV": {"rev-vdW-DF2": 1.62, "r²SCAN+rVV10": 1.23, "optB88-vdW": 1.55, "RPBE": 2.5, "signs": "agree"}, "°C": [200, 300, 400], "log10_Boltzmann_factor": {"rev-vdW-DF2": [-17.3, -14.2, -12.1], "r²SCAN+rVV10": [-13.1, -10.8, -9.2], "optB88-vdW": [-16.5, -13.6, -11.6], "RPBE": [-26.7, -22.0, -18.7], "range": [13.6, 11.2, 9.5], "range_without_RPBE": [4.2, 3.4, 2.9]}}, "rates": {"about": "By transition-state theory, at kT/h over the highest in free energy of the top and the two sides, with no tunnelling, diffusion or count of equivalent paths. Where two fragments meet, a constant is per site, and is to be multiplied by both coverages. The adsorbate's atoms vibrate harmonically on a rigid slab, with imaginary modes and those under 50 cm⁻¹ raised to that, which understates the entropy of what is loosely bound. They leave out the layer's own vibrations and the entropy of its arrangements. The products apart have no energy here, so no rise to them is counted.", "°C": [200, 300, 400], "forward": {"rev-vdW-DF2_zero_point_change_to_the_top_eV": 0.0, "rev-vdW-DF2_prefactor_over_the_top_at_300_°C_per_s": "1.9e+11", "log10_rate_constant_per_s": {"rev-vdW-DF2": [-11.7, -7.7, -4.9], "r²SCAN+rVV10": [-7.8, -4.4, -2.1], "optB88-vdW": [-13.1, -8.8, -5.8], "RPBE": [-22.7, -16.8, -12.6], "range": [14.9, 12.4, 10.5], "range_without_RPBE": [5.3, 4.4, 3.7]}}, "from_the_gas": {"about": "Of an ideal gas that is trapped at every collision, and then either leaves or takes this step, on 15 sites a nm². It assumes a free way to where the path begins, which may be a ready hole in the layer, so the real chance may be orders of magnitude lower, as by the entrance's factor.", "collisions_per_site_and_s_at_10_Pa": [4400.0, 4000.0, 3700.0], "log10_chance_per_collision_if_the_way_in_is_free": {"rev-vdW-DF2": [-15.9, -14.1, -12.8], "r²SCAN+rVV10": [-7.8, -7.4, -7.2], "optB88-vdW": [-14.0, -12.6, -11.5], "RPBE": [-39.9, -33.9, -29.7], "range": [32.1, 26.5, 22.5], "range_without_RPBE": [8.1, 6.7, 5.6]}}}, "in_rev-vdW-DF2": {"apart": {"WOCl4*": "Cl to 1 Si; O to 1 Si", "O*": "O to 1 Si and 1 W"}, "along_the_path": {"before": {"eV_against_the_top_on_the_structures_mesh": -0.32, "parting_W1–O6_Å": 2.27, "bonded": "W to 3 Si and 1 W; Cl to 1 Si (×2); O to 2 Si"}, "top": {"eV_against_the_top_on_the_structures_mesh": 0.0, "parting_W1–O6_Å": 3.01, "bonded": "W to 2 Si and 1 W; Cl to 1 Si (×2); O to 2 Si"}, "after": {"eV_against_the_top_on_the_structures_mesh": -0.18, "parting_W1–O6_Å": 3.34, "bonded": "W to 3 Si and 1 W; Cl to 1 Si (×3); O to 3 Si"}}, "at_the_top": {"bonds_to_the_slab_Å": {"W1–Si(s)": [2.54, 2.6], "W1–W(s)": [2.88], "Cl2–Si(s)": [2.23], "Cl3–Si(s)": [2.22], "O6–Si(s)": [1.68, 1.71]}, "own_bonds_Å": {"W1–Cl2": 2.48, "W1–Cl3": 2.4, "W1–Cl4": 2.31, "W1–Cl5": 2.34}, "bader_charge_e": -2.39, "bader_charges_e": {"W1": 1.29, "Cl2": -0.57, "Cl3": -0.61, "Cl4": -0.43, "Cl5": -0.46, "O6": -1.61}, "work_function_eV": {"the_layer_alone": 5.66, "with_it": 5.8}, "moment_of_the_cell_μB": 0.5, "wavenumbers_cm-1": "37i 63 84 97 110 120 128 166 193 213 236 266 289 309 321 334 347 756", "to_the_nearest_spectators_Å": ["Cl4–O(l) 2.80", "Cl3–O(l) 2.81", "Cl2–O(l) 2.84"]}}, "notes": ["WOCl4* is bound differently on the clean face (W to 1 Si and 1 W; Cl to 1 Si; O to 1 Si), so the two faces' values are of unlike states."], "doubts": ["Some of these results are doubtful; see the notes after them."], "notes_on_the_results": {"doubts": ["WOCl4*, with the layer, moves an atom of the slab by about 1.43 Å, so it doesn't simply lie on the face as that was cut.", "On PET-MAD 14 of 112 starts of WOCl4* broke up, so it may split where it reaches the slab, as most of those starts put it in a ready hole in the layer. Its state is only the lowest that stayed whole.", "In rev-vdW-DF2 1 of 5 starts of WOCl4* on the clean face didn't stay as they were. The lowest of those became WOCl2* + 2 Cl*, 1.57 eV below the given state, which may be short-lived.", "O*, with the layer, moves an atom of the slab by about 1.69 Å, so it doesn't simply lie on the face as that was cut.", "O* on the clean face moves distant atoms of the slab by up to 0.49 Å, so its energy may include a change of the face itself.", "The top, with the layer, moves an atom of the slab by about 1.75 Å, so it doesn't simply lie on the face as that was cut.", "The clean face's top moves distant atoms of the slab by up to 0.54 Å, so its energy may include a change of the face itself."]}, "run_times": ["a search for a fragment's layers with the learned potential PET-MAD (113 atoms): 4,256 s on 16 vCPUs (AMD EPYC).", "anneals by molecular dynamics, and relaxations with a learned potential, and not DFT (99 atoms): 131 s on one shared H100.", "relaxations with a learned potential, and not DFT (99 atoms): 2 s on one shared H100.", "rev-vdW-DF2 relaxation of a slab in our DFT code, 3 runs (99 atoms): 79 to 123 s each on 16 vCPUs (AMD EPYC).", "rev-vdW-DF2 single point on a slab in our DFT code, with a search for lower electronic states, 3 runs (99 to 105 atoms): 31 to 345 s each on 16 vCPUs (AMD EPYC, Intel Xeon).", "a search for a fragment's poses with the learned potential PET-MAD (90 atoms): 871 s on 16 vCPUs (AMD EPYC).", "a search for a step's saddles with the learned potential PET-MAD, 4 runs (90 to 105 atoms): 1,296 to 4,461 s each on 16 vCPUs (AMD EPYC, Intel Xeon).", "a search for a fragment's poses among spectators with the learned potential PET-MAD (105 atoms): 1,786 s on 16 vCPUs (AMD EPYC).", "rev-vdW-DF2 search for a saddle and its ends in our DFT code, with the learned potential PET-MAD choosing the steps, 5 runs (105 atoms): 308 to 1,631 s each on 16 vCPUs (AMD EPYC).", "r²SCAN+rVV10 single point on a slab in our DFT code, with a search for lower electronic states (99 atoms): 160 s on 16 vCPUs (AMD EPYC).", "optB88-vdW single point on a slab in our DFT code, with a search for lower electronic states (99 atoms): 53 s on 16 vCPUs (AMD EPYC).", "RPBE single point on a slab in our DFT code, with a search for lower electronic states (99 atoms): 61 s on 16 vCPUs (AMD EPYC).", "r²SCAN+rVV10 single point on a slab in our DFT code, with a search for lower electronic states (105 atoms): 1,031 s on 32 vCPUs (Intel Xeon).", "optB88-vdW single point on a slab in our DFT code, with a search for lower electronic states (105 atoms): 123 s on 32 vCPUs (AMD EPYC).", "RPBE single point on a slab in our DFT code, with a search for lower electronic states (105 atoms): 80 s on 32 vCPUs (AMD EPYC).", "rev-vdW-DF2 force constants of an adsorbate by finite differences in our DFT code (105 atoms): 1,092 s on 16 vCPUs (Intel Xeon)."]}